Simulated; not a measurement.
{"formula": "Ni2Sc2O7", "space_group": "Fd-3m", "property": "point defect", "of": {"defect": "Ni vacancy"}, "method": {"name": "r²SCAN supercell at one k-point, searched from several starting structures in PBEsol, corrected for its size, and set against HSE06's band edges", "program": "VASP 6.6.1, with our DFT code for the band edges and the permittivity, our DFT code for the search for higher spins, and pydefect 0.10.1 for the correction"}, "notes": ["At a charge of −2 or above, the vacancy's holes can bond the anions around it in many ways. So further starting structures brought those anions together, or moved one towards the empty site. The most promising new structures, if any, were also relaxed in r²SCAN, and count where it finds them clearly lower. A still lower one isn't ruled out."], "caution": "Some of these results are doubtful; see the notes after them.", "structure": {"origin_choice": 2, "cell": {"a": 9.449}, "sites": [["Ni", "16c", 0, 0, 0], ["Sc", "16d", 0.5, 0.5, 0.5], ["O", "8b", 0.375, 0.375, 0.375], ["O", "48f", 0.335, 0.125, 0.125]], "relaxed_in": "r²SCAN", "starting_structure": "a guess, made by putting other elements into another crystal's structure, and relaxing or resizing it with learned potentials"}, "values": {"host_band_gap_eV": 2.0, "stable_charges": null, "transition_levels": [{"charges": "+4/+2", "above_valence_band_eV": null, "below_conduction_band_eV": null}, {"charges": "+2/+1", "above_valence_band_eV": null, "below_conduction_band_eV": null}, {"charges": "+1/0", "above_valence_band_eV": 0.99, "below_conduction_band_eV": 1.02}, {"charges": "0/-1", "above_valence_band_eV": 1.35, "below_conduction_band_eV": 0.65}], "formation_energy_with_fermi_level_at_valence_band_top_eV": {"+4": 1.93, "+3": 2.75, "+2": null, "+1": 4.08, "0": 5.07, "-1": 6.42, "-2": 8.8, "-4": 12.57}, "formation_energy_with_fermi_level_in_mid_gap_eV": null, "growth_for_these_energies": {"chemical_potentials_from_elements_at_0_K_eV": {"Ni": -2.17}, "in_equilibrium_with": ["solid Sc₂O₃ from the Materials Project", "solid Ni₃O₄ (structure by analogy)"]}, "unpaired_electrons": {"+4": 2, "+2": 0, "+1": 1, "0": 0, "-1": 1}, "capture_of_a_carrier": {"charge_before": 1, "captures": "electron", "zero_phonon_line_eV": 1.02, "relaxation_energy_eV": 0.38, "mean_phonon_energy_meV": 44, "huang_rhys_factor": 8.7, "classical_barrier_to_nonradiative_capture_eV": 0.26, "emission_peak_if_radiative_eV": 0.64, "emission_width_at_300_K_eV": 0.37}}, "ground_state": {"method": "r²SCAN", "program": "our DFT code", "energy_above_hull_meV_per_atom": 0, "magnetic_order": "none"}, "notes_on_the_results": {"notes": ["Charges from +4 to −4 were calculated, in a supercell of 88 atoms whose images lie 9.4 Å apart. There, at one mean-value k-point, away from Γ, VASP relaxed 68 defect structures with PBEsol, and then, with r²SCAN, the best at each charge that the defect held. A relaxation stops, often at its first step in the second functional, once it is predicted to gain under 4 meV more in the first or 8 meV in the second, and that gain is counted. One that runs out of steps may have up to 50 meV left. The size correction (after Kumagai and Oba) uses a static permittivity of 22.", "Aligned by the mean electrostatic potential, HSE06's valence-band top lies 0.70 eV below r²SCAN's, and its conduction-band bottom 0.39 eV above r²SCAN's, whose gap is 0.91 eV with the supercell's settings. Unless it is said below, a deep level stays put while those edges move, so its depth changes by that edge's shift.", "At a charge of −1, with one unpaired electron and 68% of the atoms' spin on one Ni, one O atom nearby moves 1.6 Å towards the site, and then has 2 O at 1.41 Å. At a charge of 0, one O atom nearby moves 1.5 Å, and then has 2 O at 1.41 Å. At a charge of +1, with one unpaired electron and 57% of the atoms' spin on one O, one O atom nearby moves 1.5 Å, and then has 2 O at 1.40 Å. At a charge of +4, with two unpaired electrons and 82% of the atoms' spin on two Ni and six O, one O atom nearby moves 1.4 Å, and then has 1 O at 1.30 Å, while 2 other O atoms move 1.2 to 1.4 Å, and 6 atoms have between them formed 3 O–O bonds of 1.30 Å.", "At a charge of −4 it or the atoms near it can rearrange, but the best such structure that was found seems to miss being stable by 0.14 eV (which isn't settled) where it comes nearest: its 6 nearest O (at first 1.85 Å away) move about 0.1 Å outwards.", "By these energies the crystal can't form from O₂ at 1000 K and 1 bar (−1.10 eV for O), so the growth that needs the least of that gas is taken, whether or not it is the best.", "Where a closed shell's last filled and first empty orbitals lay close in energy and were at least partly localised, our DFT code relaxed it in r²SCAN both without spin and as a triplet. For the charge of +4, where they lay 0.21 eV apart, the triplet was then relaxed in VASP too, and there it lies 0.20 eV lower than the closed shell, and so takes its place. For the charge of 0, where they lay 0.66 eV apart, the triplet lies 0.25 eV higher than the closed shell. For the charge of −2, where they lay 0.54 eV apart, the triplet lies 0.45 eV higher than the closed shell once the spread carriers have moved with the band edges (0.07 eV higher before). So the spin at −2 is unsure in r²SCAN. No state with opposed spins and no net moment was sought.", "At a charge of +1 the defect can capture an electron from the conduction-band bottom, which frees 1.02 eV. The atoms then move, by 1.4 amu^½ Å in mass-weighted distance, and give 0.38 eV to phonons, so the emission peaks at 0.64 eV. Of that relaxation, 0.09 eV is the correction for the cell's size, mostly for the ions' polarisation beyond it. The motion and its forces are only those within the cell. By the forces that set off that motion, the phonons' mean energy is 44 meV, and so the Huang–Rhys factor is 8.7. That makes the band 0.30 eV wide at half its height in the cold, and 0.37 eV at 300 K. The two states' parabolas cross 0.26 eV up, which is the classical barrier to capture without light. Any error in HSE06's gap passes into these energies. Stiff modes rule the phonons' mean energy, so the Huang–Rhys factor is a lower bound. In our tests in GaN, this method's emission peaks were 0.15 to 0.9 eV too low.", "This method gives each carrier all of its band edge's move from r²SCAN to HSE06, or none of it, though a carrier may really take a part. Carriers that several atoms near the defect share are given none, which may leave the calculated state too low at a charge of +1 and −3. So the energy at a charge of −3 turns on that, and isn't settled.", "Where this defect's charge is +4, +3 or +2, an atom has left its site, or a carrier lies some way off, so the defect has no clear centre. The size correction's point charge is then put at whichever of several places, among the defect's parts, makes the correction largest. One point charge describes so extended a defect only roughly, so those energies and their levels are less sure.", "The closed shell at a charge of +2 came out unstable beside a stable open one, from whose structure it wasn't started. So a lower form or spin of it may have been missed, and its energy and levels aren't settled. That charge may be the lowest in mid-gap, so the energy there isn't settled.", "These numbers aren't settled, and are only for information. The charges that came out stable are +4, +1, 0 and −1. With the Fermi level at the valence-band top, the formation energy came out at 3.75 eV at a charge of +2 and 10.90 eV at −3. Counted from the valence-band top, the runs put the level (+4/+1) at 0.72 eV. In mid-gap the formation energy came out at 5.07 eV.", "The size correction reaches 1.9 eV, so the energy at a charge of −4 is less sure. Its structure at a charge of +2 isn't described here, and may differ by bonds that are broken or made. Each charge's spin was chosen at a k-point that splits degenerate levels, and in PBEsol unless another came close there or a triplet was run as above, so a higher one may be the true one. Only the nearest neighbours are listed, so longer bonds may be left out. The host's Ni may turn high-spin beside a defect, which wasn't sought, so lower states may have been missed.", "The remaining notes are on the crystal's structure and ground state.", "At its size, the gap in r²SCAN is typically 20 to 40% too narrow, by our tests, and can be under half the real one."], "on_the_method": {"known_error": "This sort of defect wasn't checked systematically, but donors' levels deeper than 0.1 eV were 0.4 eV from measured ones on average, and anion vacancies' 0.6 eV; formation energies were 0.5 eV off for Schottky and Frenkel pairs, nearly all in halides, and a like calculation of neutral oxygen vacancies was 0.8 eV off."}}, "run_times": {"this_property": ["Our DFT code, r²SCAN single point (22 atoms, 4×4×4 k-mesh): 8 s on 4 vCPUs (Intel Xeon).", "Our DFT code, HSE06 single point (22 atoms, 4×4×4 k-mesh): 49 s on 16 vCPUs (Intel Xeon).", "Our DFT code, r²SCAN single point with band energies (22 atoms, 5×5×5 k-mesh, bands at 4 k-points): 10 s on 4 vCPUs (Intel Xeon).", "Our DFT code, r²SCAN DFPT Γ-point phonons, permittivity and Born charges with their ground state (22 atoms, 5×5×5 k-mesh, further k-points of its own for the field's response): 97 s on 16 vCPUs (Intel Xeon).", "pydefect, finite-size charge corrections, 79 runs: 2 to 7 s each on 4 vCPUs, summing to 3.6 min.", "Our DFT code, r²SCAN relaxation of a supercell's atoms, to compare its spins, 6 runs (87 atoms, 1 k-point): from 91 s (2 steps) to 22 min (spin-polarised, 5 steps) on 4 vCPUs (Intel Xeon), summing to 53 min.", "Its runs, timed or not, include those on the perfect crystal, and any on an element, but not those behind its hull of competing phases."]}}